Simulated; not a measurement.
{"title": "Further dissociation, on bare Ge(100), with buckled dimers (p(2×2)): first WF₆ dissociates at its bond to F; and in this step the fragment gives F to the face", "sort": "further dissociation", "process": "Steps of this sort occur in chemical vapour and atomic layer deposition. These molecules and this surface are one of many combinations that were calculated for comparison, and need not be a working process.", "equation": "WF₅* → WF₄* + F*", "notation": "A star marks what is bound to the surface.", "surface": "bare Ge(100), with buckled dimers (p(2×2)), carrying the product of WF₆ → WF₅* + F*. Its W atom is bonded to one Ge of the face's own", "molecules": ["WF₆, tungsten hexafluoride"], "series": [{"series": "on several surfaces: first WF₆ dissociates at its bond to F; and in this step the fragment gives F to the face", "what_changes": "the surface", "here": "bare Ge(100), with buckled dimers (p(2×2))"}, {"series": "on bare Ge(100), with buckled dimers (p(2×2)): WF₆ loses one F after another, the first as it arrives from the gas", "what_changes": "the number of ligands already lost", "here": 1}], "method": {"slab": "The slab was cut from the bulk crystal, with 7 atomic layers and an H-capped back. The lowest 2 layers and their H are held. The cell has r²SCAN+rVV10's own lattice constants. The p(2×2) buckling stands in for the real face's closely related c(4×2). For this record DFT relaxed all but the 32 held atoms of the slab's 79 (WGe₅₆H₁₆F₆), in a periodic cell of 11.31 by 11.31 Å at 90° (1.28 nm²) that is 25 Å high.", "dft": "Plane-wave PAW DFT in our DFT code, with a cutoff of 570 eV (around which the plane waves fade out), a 2×2 mesh of k-points shifted from Γ by 0.5 and 0.5 of a step, Gaussian smearing of 0.01 eV and a dipole correction. Structures were converged on r²SCAN+rVV10's own forces, to 0.03 eV/Å unless a doubt says otherwise, by our optimiser, in which a learned potential only chooses the next point. Each energy is then a single point with a search for lower electronic states, magnetic ones included. The values in HSE06-D3(BJ), rev-vdW-DF2 and RPBE are such single points on r²SCAN+rVV10's structures, and not those methods' own minima or saddles. RPBE has no dispersion term, so can put a state that dispersion binds, as it does a large adsorbed molecule, far too high.", "search": "Paths were searched with the potential PET-MAD (PET-MAD-S 1.6, learned from r²SCAN without spin), with D3(BJ) added. From 8 choices of reacting atoms it relaxed 190 poses with the bonds half made, tried to climb from 18 of them to saddles, and drove the bonds from 20 other starts, and found 26 paths, repeats included. The choices were of these sorts: towards a Ge atom bonded to three Ge, with the W brought to a Ge atom bonded to three Ge; towards a Ge atom bonded to three Ge. A second learned potential made 132 further searches for saddles. 5 of the lowest paths were then tried in DFT. The record gives one that runs downhill from the gas if there is one, and otherwise the lowest, preferring those without side reactions. Each saddle has a negative curvature in DFT, and was followed down on both sides. A lower path, or another reaction altogether, may exist.", "zero_point_terms": "They are harmonic, from the vibrations of 11 atoms at and around the reacting bonds, with all the others held. Each is for r²SCAN+rVV10's own states, and needn't suit a method whose value is between others.", "warnings": "The optimiser's points go through the program's interface for dynamics, which can warn of a trajectory's energy whenever the search jumps to an unrelated structure. A real change of electronic state at a given structure shows against its single point, and is then listed as a doubt."}, "known_errors": ["This sort of step hasn't been checked against measurements. Where 17 of our saddles' energies from the gas were set against experiments, mostly for small molecules on silicon and metals, r²SCAN+rVV10 was off by 0.38 eV on average (70% of their mean size), and too low in 16. On the same structures the error was 0.30 eV (55%) in rev-vdW-DF2, 0.28 eV (51%) in RPBE.", "In 97 random steps of this kind, searched with one potential, a second search with twice the tries found a path more than 0.1 eV lower, or one with no barrier, in 16, where barriers averaged 0.9 eV. Three slower ones hadn't ended, and neither search can find a mechanism that wasn't among its routes.", "On our structures, mostly of non-metals, VASP's single points repeated 133 of r²SCAN+rVV10's barriers to 0.008 eV on average (1% of their mean size), and 159 reaction energies to 0.012 eV (1%). A finer k-mesh moved such values by under 0.01 eV on average (under 1%), and by 0.17 eV at most.", "Energies are electronic ones, extrapolated to no smearing, with no zero-point, thermal or entropy terms and no spin–orbit coupling. They hold for this slab and coverage, and the slab's size wasn't varied for this case."], "reacting_bonds": {"site_and_mechanism": "towards a Ge atom bonded to three Ge", "bonds_to_form": ["F77–Ge55"], "bonds_to_break": ["W73–F77"]}, "outcome": "One saddle was found on the path.", "values": [{"quantity": "barrier", "definition": "The energy of the saddle less that of the surface before the step.", "eV": {"r²SCAN+rVV10": 0.6, "HSE06-D3(BJ)": 0.81, "rev-vdW-DF2": 0.53, "RPBE": 0.66}, "agreement": "The slab's 3 methods with dispersion span 0.28 eV, or 47% of r²SCAN+rVV10's value.", "zero_point_term_to_add_eV": {"r²SCAN+rVV10": -0.02}}, {"quantity": "reverse barrier", "definition": "The energy of the saddle less that of the path's end.", "eV": {"r²SCAN+rVV10": 0.36, "HSE06-D3(BJ)": 0.47, "rev-vdW-DF2": 0.4, "RPBE": 0.6}, "agreement": "The slab's 3 methods with dispersion span 0.11 eV, or 31% of r²SCAN+rVV10's value.", "zero_point_term_to_add_eV": {"r²SCAN+rVV10": 0.0}}, {"quantity": "reaction energy", "definition": "The energy of the path's end less that of the surface before the step. It's negative where the step releases energy. The product is the minimum in which this path ends, and may not be the lowest.", "eV": {"r²SCAN+rVV10": 0.23, "HSE06-D3(BJ)": 0.34, "rev-vdW-DF2": 0.12, "RPBE": 0.06}, "agreement": "The slab's 3 methods with dispersion agree on the sign, and span 0.22 eV, or 96% of r²SCAN+rVV10's value. RPBE, without dispersion, has the same sign as r²SCAN+rVV10.", "zero_point_term_to_add_eV": {"r²SCAN+rVV10": -0.02}}, {"quantity": "reaction energy to the lowest product found", "definition": "The same equation's energy, to the lowest product of a separate search over sites and conformers, which a learned potential proposed and DFT relaxed. No path to that product was calculated. This case's series take this value. Its route or site, before it relaxed: towards a Ge atom bonded to three Ge, with the W brought to a Ge atom bonded to three Ge. In it Ge51 is bonded to F77, Ge44, Ge43 and Ge56; Ge55 is bonded to Ge48, Ge47, Ge54 and W73; W73 is bonded to F76, F78, F75, F79, Ge55, Ge50 and Ge47; F77 is bonded to Ge51. It's the lower of the two in r²SCAN+rVV10, but in rev-vdW-DF2 and RPBE the product of the plain reaction energy lies lower.", "eV": {"r²SCAN+rVV10": 0.12, "HSE06-D3(BJ)": 0.26, "rev-vdW-DF2": 0.23, "RPBE": 0.5}, "agreement": "The slab's 3 methods with dispersion agree on the sign, and span 0.14 eV, or 117% of r²SCAN+rVV10's value. RPBE, without dispersion, has the same sign as r²SCAN+rVV10."}], "rate_constants": {"about": "log₁₀ of rates in s⁻¹ over one saddle at one site, by harmonic transition-state theory. Each takes its method's energies, and r²SCAN+rVV10's quantum vibrations of the atoms that the zero-point terms cover, with those under 50 cm⁻¹ raised to that. The spread is that of the methods with dispersion. It isn't the whole error, since tunnelling, other paths, anharmonic motion and the other atoms' entropy are left out. None is given where a barrier is too low for the theory, or from a molecule that the method binds by under 3kT. They haven't been checked against measurements, and aren't rates of growth or etching.", "tables": [{"of": "From the surface before the step over the saddle.", "rates": [{"celsius": 100, "log10_per_second": {"r²SCAN+rVV10": 4.6, "HSE06-D3(BJ)": 1.7, "rev-vdW-DF2": 5.6, "RPBE": 3.8}, "spread_in_decades": 3.9}, {"celsius": 200, "log10_per_second": {"r²SCAN+rVV10": 6.3, "HSE06-D3(BJ)": 4.0, "rev-vdW-DF2": 7.0, "RPBE": 5.7}, "spread_in_decades": 3.0}, {"celsius": 300, "log10_per_second": {"r²SCAN+rVV10": 7.4, "HSE06-D3(BJ)": 5.5, "rev-vdW-DF2": 8.0, "RPBE": 6.9}, "spread_in_decades": 2.5}, {"celsius": 400, "log10_per_second": {"r²SCAN+rVV10": 8.2, "HSE06-D3(BJ)": 6.5, "rev-vdW-DF2": 8.7, "RPBE": 7.7}, "spread_in_decades": 2.2}]}, {"of": "Backwards from the path's end over the saddle.", "rates": [{"celsius": 100, "log10_per_second": {"r²SCAN+rVV10": 7.2, "HSE06-D3(BJ)": 5.7, "rev-vdW-DF2": 6.6, "RPBE": 3.9}, "spread_in_decades": 1.5}, {"celsius": 200, "log10_per_second": {"r²SCAN+rVV10": 8.2, "HSE06-D3(BJ)": 7.0, "rev-vdW-DF2": 7.7, "RPBE": 5.7}, "spread_in_decades": 1.2}, {"celsius": 300, "log10_per_second": {"r²SCAN+rVV10": 8.8, "HSE06-D3(BJ)": 7.9, "rev-vdW-DF2": 8.5, "RPBE": 6.8}, "spread_in_decades": 0.9}, {"celsius": 400, "log10_per_second": {"r²SCAN+rVV10": 9.3, "HSE06-D3(BJ)": 8.5, "rev-vdW-DF2": 9.0, "RPBE": 7.5}, "spread_in_decades": 0.8}]}]}, "states": {"about": "All of these are r²SCAN+rVV10's, unless a key names another method. An atom's number is its place in the cell, and a bonded neighbour is any atom within about 1.3 times the sum of the covalent radii, which at a saddle can be a mere contact. Energies count from the surface before the step, with any arriving gas far away. An imaginary wavenumber is from DFT's curvature along a direction that the optimiser's model gave, so its size is a lower limit. Bader's charges are left out where their basins were doubtful, and on a slab with covalent bonds between like atoms, where their signs can mislead. Löwdin's are on another scale, and are too positive by the electrons that their orbitals miss, as their mean shows. A slab's gap and edges are those of the whole thin slab at its k-points, surface states and underside included, so they aren't the material's own. Those points omit Γ, so they can overstate even the slab's gap, and serve only to compare states. The dipole is the whole cell's, and is positive where its positive end is on top.", "in_order": [{"state": "the surface before the step", "is": "a minimum", "energy_eV": 0.0, "lengths_Å": {"F77–Ge55": 4.0, "W73–F77": 1.86}, "bonded_neighbours_Å": {"Ge55": "Ge48 2.44, Ge47 2.45, Ge54 2.53", "W73": "F75 1.85, F78 1.86, F77 1.86, F76 1.87, F79 1.87, Ge50 2.60", "F77": "W73 1.86"}, "loewdin_charges_e": {"Ge55": 0.24, "W73": 2.09, "F77": -0.4, "mean of all atoms": 0.03}, "gap_eV": {"r²SCAN+rVV10": 0.56, "HSE06-D3(BJ)": 0.95}, "band_edges_from_the_vacuum_eV": {"r²SCAN+rVV10": {"highest_filled": -5.65, "lowest_empty": -5.08}, "HSE06-D3(BJ)": {"highest_filled": -5.81, "lowest_empty": -4.86}}, "dipole_e_Å": -0.6}, {"state": "the path's start", "is": "a minimum", "energy_eV": 0.0, "lengths_Å": {"F77–Ge55": 3.35, "W73–F77": 1.87}}, {"state": "the saddle", "is": "a saddle", "energy_eV": 0.6, "lengths_Å": {"F77–Ge55": 1.85, "W73–F77": 2.6}, "angles_deg": {"W73–F77–Ge55": 130}, "imaginary_wavenumber_per_cm": 101, "bonded_neighbours_Å": {"Ge55": "F77 1.85, Ge47 2.45, Ge48 2.53, Ge54 2.56", "W73": "F79 1.83, F78 1.84, F75 1.85, F76 1.88, Ge50 2.49", "F77": "Ge55 1.85"}, "loewdin_charges_e": {"Ge55": 0.48, "W73": 1.92, "F77": -0.49, "mean of all atoms": 0.03}, "gap_eV": {"r²SCAN+rVV10": 0.25, "HSE06-D3(BJ)": 0.47}, "dipole_e_Å": -0.56}, {"state": "the path's end", "is": "a minimum", "energy_eV": 0.23, "lengths_Å": {"F77–Ge55": 1.76, "W73–F77": 4.52}, "bonded_neighbours_Å": {"Ge55": "F77 1.76, Ge47 2.48, Ge48 2.49, Ge54 2.58", "W73": "F79 1.83, F75 1.85, F78 1.86, F76 1.86, Ge50 2.43", "F77": "Ge55 1.76"}, "loewdin_charges_e": {"Ge55": 0.57, "W73": 1.85, "F77": -0.48, "mean of all atoms": 0.03}, "gap_eV": {"r²SCAN+rVV10": 0.34, "HSE06-D3(BJ)": 0.57}, "dipole_e_Å": -0.59}]}, "structures": {"about": "Positions in Å of the reacting groups and the atoms that hold them, with the vacuum along +z. The slab is periodic in its plane, so two bonded atoms may be printed a cell apart. The minima and saddles are r²SCAN+rVV10's.", "the path's start": "Ge47 -1.34 9.83 13.94; Ge48 1.58 12.78 14.08; Ge50 -2.25 7.89 15.20; Ge54 2.43 8.89 15.71; Ge55 0.78 10.62 14.89; W73 -2.85 9.33 17.28; F75 -2.53 11.15 17.00; F76 -4.37 9.78 16.29; F77 -0.98 9.18 17.34; F78 -3.92 7.89 17.75; F79 -2.63 9.41 19.12", "the saddle": "Ge47 -1.27 9.85 13.78; Ge48 1.52 12.70 14.19; Ge50 -2.14 7.98 15.19; Ge54 2.45 8.85 15.74; Ge55 0.62 10.55 15.17; W73 -2.85 9.54 16.99; F75 -2.71 11.36 16.68; F76 -4.50 9.82 16.14; F77 -0.42 10.40 16.69; F78 -3.89 8.32 17.91; F79 -1.83 9.45 18.51", "the path's end": "Ge47 -1.27 9.91 13.94; Ge48 1.54 12.68 14.08; Ge50 -2.22 7.90 15.08; Ge54 2.44 8.87 15.79; Ge55 0.67 10.68 15.29; W73 -3.53 8.42 17.06; F75 -3.20 10.23 17.25; F76 -5.20 8.93 16.42; F77 0.01 11.22 16.83; F78 -4.27 6.76 17.43; F79 -2.37 8.12 18.45"}, "run_times": ["search for the lowest product with the learned potential PET-MAD and D3(BJ), 2 runs (79 atoms): 189 to 337 s each on 16 vCPUs (AMD EPYC, Intel Xeon).", "first guesses at the step's saddles with the learned potential PET-MAD and D3(BJ), 2 runs (79 atoms): 189 to 315 s each on 16 vCPUs (Intel Xeon).", "relaxations with a learned potential, and not DFT, 2 runs (79 atoms): 10 to 38 s each on one shared H100.", "checks of the proposed structures with the learned potential PET-MAD and D3(BJ), 3 runs (79 atoms): 21 to 154 s each on 8 vCPUs (AMD EPYC).", "r²SCAN+rVV10 relaxation in our DFT code, with the learned potential PET-MAD choosing the steps, 10 runs (72 to 79 atoms): 61 to 856 s each on 16 vCPUs (AMD EPYC, Intel Xeon).", "r²SCAN+rVV10 single point in our DFT code, with a search for lower electronic states, 13 runs (72 to 79 atoms): 231 to 641 s each on 16 vCPUs (AMD EPYC, AMD EPYC 9755, Intel Xeon, Intel Xeon 6975P-C).", "r²SCAN+rVV10 relaxation of a molecule in our DFT code, with the learned potential PET-MAD choosing the steps (7 atoms): 19 s on 8 vCPUs (AMD EPYC).", "r²SCAN+rVV10 single point of a molecule in our DFT code, with a search for lower electronic states (7 atoms): 31 s on 8 vCPUs (AMD EPYC).", "search for the step's paths with the learned potential PET-MAD and D3(BJ) (79 atoms): 1,363 s on 16 vCPUs (Intel Xeon).", "searches for saddles and their ends with a learned potential, and not DFT, 3 runs (79 atoms): 13 to 332 s each on one shared H100.", "turning groups about their bonds, with no energies: 2 s on 4 vCPUs (Intel Xeon).", "r²SCAN+rVV10 search for saddles and their ends in our DFT code, with the learned potential PET-MAD choosing the steps (79 atoms): 4,784 s on 16 vCPUs (Intel Xeon).", "rev-vdW-DF2 single point in our DFT code, with a search for lower electronic states, 2 runs (79 atoms): 156 to 181 s each on 16 vCPUs (AMD EPYC, Intel Xeon).", "RPBE single point in our DFT code, with a search for lower electronic states, 2 runs (79 atoms): 185 to 251 s each on 16 vCPUs (AMD EPYC 9755).", "HSE06-D3(BJ) single point in our DFT code, with a search for lower electronic states, 2 runs (79 atoms): 28 to 31 s each on one H100.", "rev-vdW-DF2 single points on 2 structures in our DFT code, with a search for lower electronic states (79 atoms): 301 s on 16 vCPUs (AMD EPYC).", "RPBE single points on 2 structures in our DFT code, with a search for lower electronic states (79 atoms): 686 s on 16 vCPUs (Intel Xeon).", "HSE06-D3(BJ) single points on 2 structures in our DFT code, with a search for lower electronic states (79 atoms): 72 s on one H100.", "r²SCAN+rVV10 force constants by finite differences in our DFT code, 3 runs (79 atoms): 953 to 1,989 s each on 16 vCPUs (AMD EPYC, AMD EPYC 9755, Intel Xeon)."]}